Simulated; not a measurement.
{"formula": "SnO2", "space_group": "P4_2/mnm", "property": "a dopant's or impurity's charge states, levels and formation energy", "of": {"defect": "In on Sn's site"}, "series": ["Guests on Sn's site in SnO2 (P4_2/mnm)", "In on Sn's site in different crystals"], "results": {"r²SCAN": {"method": {"name": "r²SCAN supercell at one k-point, searched from several starting structures in PBEsol, corrected for its size, and set against HSE06's band edges, with the energies of the states that are stable or nearly so from a larger supercell of 144 atoms", "program": "VASP 6.6.1 for the supercells and the alignment of the band edges, and our DFT code for the host's permittivities, gap in HSE06 and competing phases, with our own scripts for the search, the relaxations and the size correction", "known_error": "As it's run here, 23 levels of single acceptors were 0.20 eV from measured ones on average, or 48% of their mean depth, and mostly too deep. It gave no value for 1 more, which may be the harder ones. The tests of the method as it's run here weren't blind: the calculation, and our rules for which values count, were refined after results on those cases had been seen, though nothing was fitted to them. With earlier builds and no larger supercell, a blind test missed our pass mark on 15 acceptors, whose depths were 0.20 eV from measured ones on average (75% of the mean depth), and mostly too large. Localised holes have come out as much as 0.8 eV too deep, which for Zn in Ga₂O₃ was 108% of the measured depth. Formation energies were checked only for 8 interstitial 3d metals in Si, and were 0.43 eV (16%) from measured ones on average, and mostly too low.", "formation_energies": "They are VASP's, all lowered by 0.02 eV, which is our DFT code's difference from it on single points at a charge of −1, each with its own elements. That is because VASP's PAW files here are lighter."}, "values": {"host_band_gap_in_HSE06_eV": 2.85, "stable_charges": [0, -1], "further_charges_may_be_stable": true, "transition_levels": [{"charges": "0/-1", "rests_on": "the carrier's orbital in the distorted cell without it, which avoids self-interaction", "above_valence_band_eV": 0.85, "below_conduction_band_eV": 2.0, "kind": "hole localised at the defect"}], "formation_energy_with_fermi_level_at_valence_band_top_eV": {"+1": 2.55, "0": 2.12, "-1": 2.96}, "formation_energy_with_fermi_level_in_mid_gap_eV": 1.54, "growth_for_these_energies": {"favours_the_defect": "most", "chemical_potentials_from_elements_at_0_K_eV": {"In": -2.98, "Sn": -3.41}, "in_equilibrium_with": ["O₂ gas at 1000 K and 1 bar", "solid In₂O₃ from the Materials Project"]}, "unpaired_electrons": {"0": 1, "-1": 0}, "capture_of_a_carrier": {"charge_before": 0, "captures": "electron", "zero_phonon_line_eV": 2.0, "relaxation_energy_eV": 1.02, "mean_phonon_energy_meV": 50, "huang_rhys_factor": 20.5, "classical_barrier_to_nonradiative_capture_eV": 0.23, "emission_peak_if_radiative_eV": 0.98, "emission_width_at_300_K_eV": 0.62}}, "bader_charges": {"method": "Bader's partition of r²SCAN's density in our DFT code, on VASP's structures and spins, in units of e. They are usually much smaller than formal charges.", "by_the_cell's_charge": {"−1": {"guest": 2.04, "atom_that_it_replaces": 2.63, "nearest_neighbours": [{"element": "O", "count": 6, "mean_charge": -1.31, "in_the_perfect_crystal": -1.31}]}}}, "second_code": {"method": "Our DFT code repeated the stable states in r²SCAN as single points on VASP's structures and spins, with its own PAW files and its own energies of the elements. It then searched each for a lower electronic state, with the spin free and the atoms held. The structures, the band edges, any change in a larger supercell and any hydrogen-like estimate are taken from the first calculation, so those aren't checked. For a localised carrier only the closed shell at its structure was repeated, since its energy is taken from that.", "levels_above_valence_band": {"(0/−1)": {"VASP_eV": 0.85, "dft_eV": 0.82, "difference_as_percent_of_the_gap": -1.1}}, "formation_energy_from_the_elements_in_mid_gap": {"VASP_eV": 1.99, "dft_eV": 1.97, "difference_as_percent": -1.2}, "search_by_charge": {"−1": "It found no state more than 0.05 eV lower."}}}, "HSE06": {"method": {"name": "HSE06 supercell at one k-point, with the atoms relaxed from where r²SCAN left them after a search in PBEsol, and from its own state with a further hole, and corrected for its size, with r²SCAN's changes of energy in a larger supercell of 144 atoms", "program": "Our DFT code, after the semilocal runs in VASP 6.6.1, with our own scripts for the search, the relaxations and the size correction", "known_error": "As it's run here, 22 levels of single acceptors were 0.12 eV from measured ones on average, or 29% of their mean depth. It gave no value for 2 more, which may be the harder ones. The tests of the method as it's run here weren't blind: the calculation, and our rules for which values count, were refined after results on those cases had been seen, though nothing was fitted to them. It usually binds a localised hole less deeply than the study in r²SCAN does."}, "values": {"host_band_gap_eV": 2.86, "stable_charges": [1, 0, -1], "further_charges_may_be_stable": true, "transition_levels": [{"charges": "+1/0", "above_valence_band_eV": 0.22, "below_conduction_band_eV": 2.64}, {"charges": "0/-1", "above_valence_band_eV": 0.52, "below_conduction_band_eV": 2.34}], "capture_of_a_carrier": {"charge_before": 0, "captures": "electron", "zero_phonon_line_eV": 2.34, "relaxation_energy_eV": 1.31, "mean_phonon_energy_meV": 48, "huang_rhys_factor": 27.3, "classical_barrier_to_nonradiative_capture_eV": 0.2, "emission_peak_if_radiative_eV": 1.03, "emission_width_at_300_K_eV": 0.69}}}, "DD-RSH-CAM": {"method": {"name": "DD-RSH-CAM supercell at one k-point, with the atoms relaxed from where r²SCAN left them after a search in PBEsol, and from its own state with a further hole, and corrected for its size, with r²SCAN's changes of energy in a larger supercell of 144 atoms", "program": "Our DFT code, after the semilocal runs in VASP 6.6.1, with our own scripts for the search, the relaxations and the size correction", "known_error": "As it's run here, 20 levels of single acceptors were 0.53 eV from measured ones on average, or 122% of their mean depth, and mostly too deep. We count that as a miss. It gave no value for 4 more, which may be the harder ones. The tests of the method as it's run here weren't blind: the calculation, and our rules for which values count, were refined after results on those cases had been seen, though nothing was fitted to them. Localised holes have come out over 1 eV too deep, which for Li in MgO is over 150% of the measured depth."}, "values": {"host_band_gap_eV": 4.14, "stable_charges": [1, 0, -1], "further_charges_may_be_stable": true, "transition_levels": [{"charges": "+1/0", "above_valence_band_eV": 1.48, "below_conduction_band_eV": 2.66}, {"charges": "0/-1", "above_valence_band_eV": 1.78, "below_conduction_band_eV": 2.36}], "capture_of_a_carrier": {"charge_before": 0, "captures": "electron", "zero_phonon_line_eV": 2.36, "relaxation_energy_eV": 1.36, "mean_phonon_energy_meV": 48, "huang_rhys_factor": 28.6, "classical_barrier_to_nonradiative_capture_eV": 0.18, "emission_peak_if_radiative_eV": 1.0, "emission_width_at_300_K_eV": 0.7}}}}, "agreement": "The functionals r²SCAN, HSE06 and DD-RSH-CAM agree that this defect can turn negative (an acceptor level), but not on whether it can also turn positive (a donor level): in r²SCAN it is stable at a charge of 0 and −1; in HSE06 and DD-RSH-CAM at +1, 0 and −1. A level counts here however deep it is, and needn't dope the crystal. Further charges may be stable in each. Of the levels that can be compared, (+1/0) differs most: HSE06 and DD-RSH-CAM put it 8% and 36% of the way up their gaps, and differ by 28% of the gap. These results aren't independent: the hybrids start from r²SCAN's structures and spins, from each other's, or from their own with a further hole, and try no other charge, and r²SCAN takes HSE06's band edges. At a charge of +1 their spins differ, with a net moment of 0 μB in r²SCAN, 2 μB in HSE06 and 2 μB in DD-RSH-CAM.", "formation_energy_from_the_elements_in_mid_gap": {"about": "The guest comes from its element at 0 K, and any atom that it replaces returns to its own, so no compound limits their chemical potentials. The Fermi level is in the middle of HSE06's gap, and each method has its own lowest charge there. The elements have r²SCAN's structures and magnetic orders in each method, but for weak moments and moves worth under 0.05 eV, and any change that r²SCAN found in a larger supercell is added in each, unless the notes on HSE06 say otherwise. Unless it's noted otherwise, the r²SCAN and rev-vdW-DF2 values are VASP's, shifted by our DFT code's difference from it on single points in r²SCAN. The HSE06 value comes from the same code and supercells as its levels, with no dispersion forces. The rev-vdW-DF2 value comes from single points in VASP on r²SCAN's structures and spins, at each charge within 0.5 eV of the lowest in r²SCAN. HSE06's and rev-vdW-DF2's formation energies haven't been checked against measurements.", "r²SCAN": {"program": "VASP, shifted towards our DFT code", "charge": -1, "energy_eV": 1.97}, "HSE06": {"program": "our DFT code", "charge": -1, "energy_eV": 1.98, "by_charge_with_fermi_level_at_valence_band_top_eV": {"+1": 2.67, "0": 2.9, "−1": 3.41}}, "rev-vdW-DF2": {"program": "VASP, shifted towards our DFT code", "charge": -1, "energy_eV": 2.14}, "agreement": {"on_the_sign": "they agree", "spread_eV": 0.17, "spread_as_percent_of_the_mean_size": 8}}, "explaining_quantities": {"about": "These are for the first supercell, and the charges that came out stable, except those whose energy is only an estimate. Each functional relaxes from the last one's structure, and stops once it's predicted to gain under 8 meV more (16 in r²SCAN, after its first step), so distances may be a few hundredths of an Å off its own minimum, or still the last one's. One k-point can split bonds that should be equal, by as much as 6% for a soft centre in a narrow gap, and so a splitting of that size doesn't show a real distortion. A guest's move off its site may be false too. Orbitals are Kohn–Sham ones at the supercell's one k-point, which misses the band edges, and count from that functional's own valence-band top with no correction for the cell's charge, so they aren't transition levels. The nearest atoms needn't all be bonded.", "host_band_edges_on_r²SCAN's_structure_with_the_mean_potentials_aligned": {"r²SCAN": {"valence_band_top_eV": 0.0, "conduction_band_bottom_eV": 1.8}, "HSE06": {"valence_band_top_eV": -0.92, "conduction_band_bottom_eV": 1.93}}, "host_static_permittivity_in_r²SCAN_principal_values": [9.6, 12.0, 12.0], "r²SCAN": {"moments_and_shares": "within VASP's atomic spheres", "nearest_atoms_of_the_replaced_atom_Å": {"O": [2.06, 2.06, 2.07, 2.07, 2.07, 2.07]}, "by_charge": {"0": {"nearest_atoms_Å": {"O": [2.09, 2.11, 2.11, 2.12, 2.14, 2.27]}, "guest_off_its_site_Å": 0.12, "largest_move_of_a_host_atom_Å": 0.13, "percent_of_the_trapped_carrier_on_the_guest": 0}, "-1": {"nearest_atoms_Å": {"O": [2.11, 2.11, 2.14, 2.14, 2.14, 2.14]}, "guest_off_its_site_Å": 0.0, "largest_move_of_a_host_atom_Å": 0.08, "the_cell's_moment_μB": 0, "highest_filled_orbital": {"eV": -0.06, "percent_on_the_guest": 0}, "lowest_empty_orbital": {"eV": 2.88, "percent_on_the_guest": 1}}}}, "HSE06": {"moments_and_shares": "Hirshfeld's and Voronoi's, in our DFT code", "nearest_atoms_of_the_replaced_atom_Å": {"O": [2.06, 2.06, 2.06, 2.06, 2.06, 2.06]}, "by_charge": {"+1": {"nearest_atoms_Å": {"O": [2.05, 2.06, 2.1, 2.1, 2.29, 2.29]}, "guest_off_its_site_Å": 0.25, "largest_move_of_a_host_atom_Å": 0.14, "the_cell's_moment_μB": 2, "moment_on_the_guest_μB": 0.01, "highest_filled_orbital": {"eV": -0.18, "percent_on_the_guest": 0}, "lowest_empty_orbital": {"eV": 1.44, "percent_on_the_guest": 0}}, "0": {"nearest_atoms_Å": {"O": [2.08, 2.11, 2.12, 2.12, 2.14, 2.29]}, "guest_off_its_site_Å": 0.13, "largest_move_of_a_host_atom_Å": 0.15, "the_cell's_moment_μB": 1, "moment_on_the_guest_μB": 0.01, "highest_filled_orbital": {"eV": -0.13, "percent_on_the_guest": 0}, "lowest_empty_orbital": {"eV": 1.55, "percent_on_the_guest": 0}}, "-1": {"nearest_atoms_Å": {"O": [2.13, 2.13, 2.15, 2.15, 2.15, 2.15]}, "guest_off_its_site_Å": 0.0, "largest_move_of_a_host_atom_Å": 0.08, "the_cell's_moment_μB": 0, "highest_filled_orbital": {"eV": -0.09, "percent_on_the_guest": 0}, "lowest_empty_orbital": {"eV": 3.98, "percent_on_the_guest": 1}}}}, "DD-RSH-CAM": {"moments_and_shares": "Hirshfeld's and Voronoi's, in our DFT code", "nearest_atoms_of_the_replaced_atom_Å": {"O": [2.06, 2.06, 2.06, 2.06, 2.07, 2.07]}, "by_charge": {"+1": {"nearest_atoms_Å": {"O": [2.05, 2.05, 2.11, 2.11, 2.3, 2.3]}, "guest_off_its_site_Å": 0.27, "largest_move_of_a_host_atom_Å": 0.15, "the_cell's_moment_μB": 2, "moment_on_the_guest_μB": 0.01, "highest_filled_orbital": {"eV": -0.16, "percent_on_the_guest": 0}, "lowest_empty_orbital": {"eV": 3.79, "percent_on_the_guest": 1}}, "0": {"nearest_atoms_Å": {"O": [2.08, 2.12, 2.12, 2.12, 2.15, 2.3]}, "guest_off_its_site_Å": 0.14, "largest_move_of_a_host_atom_Å": 0.16, "the_cell's_moment_μB": 1, "moment_on_the_guest_μB": 0.01, "highest_filled_orbital": {"eV": -0.13, "percent_on_the_guest": 0}, "lowest_empty_orbital": {"eV": 3.84, "percent_on_the_guest": 1}}, "-1": {"nearest_atoms_Å": {"O": [2.14, 2.14, 2.15, 2.15, 2.15, 2.15]}, "guest_off_its_site_Å": 0.0, "largest_move_of_a_host_atom_Å": 0.09, "the_cell's_moment_μB": 0, "highest_filled_orbital": {"eV": -0.08, "percent_on_the_guest": 0}, "lowest_empty_orbital": {"eV": 5.32, "percent_on_the_guest": 1}}}}}, "structure": {"host": {"relaxed_in": "r²SCAN", "relaxed_by": "our DFT code", "cell": {"a": 4.759, "c": 3.201}, "sites": [["Sn", "2a", 0, 0, 0], ["O", "4f", 0.3059, 0.3059, 0]], "starting_structure": "a measured one from the Crystallography Open Database"}, "defect_in_r²SCAN": {"supercell_vectors_Å": [[9.519, 0.0, 0.0], [0.0, 9.519, 0.0], [0.0, 0.0, 9.603]], "the_16_nearest_atoms_from_the_guest_by_charge_Å": {"0": [["O", -0.9, 0.9, -1.66], ["O", -1.39, -1.58, 0.07], ["O", 1.58, 1.4, 0.07], ["O", -0.87, 0.87, 1.72], ["O", 1.01, -1.0, -1.6], ["O", 1.04, -1.03, 1.74], ["Sn", 0.08, -0.08, -3.14], ["Sn", 0.01, 0.0, 3.31], ["O", -1.38, 3.22, 0.05], ["O", -3.22, 1.39, 0.05], ["Sn", -2.32, 2.32, -1.57], ["Sn", -2.3, 2.31, 1.65], ["O", 1.52, -3.35, 0.07], ["Sn", 2.45, 2.29, -1.55], ["O", 3.37, -1.52, 0.07], ["Sn", -2.3, -2.46, -1.55]], "-1": [["O", 1.49, 1.5, 0.0], ["O", -1.49, -1.5, 0.0], ["O", -0.95, 0.94, 1.67], ["O", -0.95, 0.95, -1.67], ["O", 0.95, -0.95, 1.67], ["O", 0.95, -0.95, -1.67], ["Sn", 0.0, 0.0, -3.2], ["Sn", 0.0, 0.0, 3.2], ["O", -1.46, 3.31, 0.0], ["O", 1.46, -3.31, 0.0], ["O", -3.31, 1.46, 0.0], ["O", 3.31, -1.46, 0.0], ["Sn", -2.37, 2.37, 1.6], ["Sn", -2.37, 2.37, -1.61], ["Sn", 2.37, -2.37, 1.6], ["Sn", 2.37, -2.37, -1.6]]}}}, "notes": {"on all the methods": ["Charges from +1 to −1 were calculated, in a supercell of 72 atoms whose images lie 9.5 Å apart. There, at one mean-value k-point, away from Γ, VASP relaxed 29 defect structures with PBEsol, and then, with r²SCAN, the best at each charge that the defect held. A relaxation stops, often at its first step in the second functional, once it is predicted to gain under 4 meV more in the first or 8 meV in the second (16 after its first step), and that gain is counted. One that runs out of steps may have up to 50 meV left. The size correction (after Kumagai and Oba) uses a static permittivity of 9.6 to 12.0 by axis. Of the structures in PBEsol, 16 began from random distortions, at charges of +1 and −1, and twelve of these came to no usable end. Where PBEsol left other forms near the best there, the lowest few were relaxed in r²SCAN too. Last, one in PBEsol began from the best structure of a nearby charge. That stage found no clearly lower state that is counted.", "Only the nearest neighbours are listed, so longer bonds may be left out.", "Every value leaves out spin–orbit coupling, which in r²SCAN hardly changes the host's gap.", "The host was relaxed with its symmetry kept. On a coarser k-mesh that both codes took, VASP's gap with the supercell's PAW files differs from our DFT code's in HSE06 by −0.016 eV (−0.5%), and in DD-RSH-CAM by −0.038 eV (−0.9%).", "DD-RSH-CAM's share of exact exchange comes from the electronic permittivity in r²SCAN, and wasn't made self-consistent. Fitted to the screening in the random-phase approximation on r²SCAN's bands, its inverse range is 1.46 Å⁻¹.", "The search can still miss a lower structure. In 91 settled defects of a random sample, twelve further random starting structures at each charge that they held lowered the least energy at some Fermi level by over 0.1 eV in 11, in r²SCAN's first supercell. The median of those falls was 0.4 eV (17% of the gap), and the largest 1.9 eV. Counting unstable charges too, 27 of 424 states fell by over 0.1 eV. This record's values include no such further random structures.", "To scale any error here, 0.1 eV is 3.5% of this crystal's gap in HSE06. The tests and other runs of ours that the methods' notes cite mostly used earlier builds of the programs."], "on r²SCAN": ["Aligned by the mean electrostatic potential, HSE06's valence-band top lies 0.92 eV below r²SCAN's, and its conduction-band bottom 0.13 eV above r²SCAN's, whose gap is 1.80 eV with the supercell's settings. Unless it is said below, a deep level stays put while those edges move, so its depth changes by that edge's shift.", "With r²SCAN, VASP also relaxed the states that are stable or nearly so in a larger supercell, of 144 atoms whose images lie 13.5 Å apart, and corrected them likewise. That changed their energies by +0.01 eV at 0 with the hole trapped and +0.03 eV at −1. The results include those changes, while the structures and the relaxation that follows a capture are the first cell's. Any other charge takes the change of the nearest one that was repeated without a trapped carrier. Counting from the valence-band top, the first cell alone gave (0/−1) at 0.83 eV.", "At the level (0/−1) the hole is localised on a single O (one with 1 In and 2 Sn neighbours). Its energy is taken from the orbital that it empties, in the distorted cell with that orbital filled, since r²SCAN would spread it out, and moves with the valence-band top from r²SCAN to HSE06. It isn't known whether the defect can turn positive, since no starting structure put a second hole into the first one's distortion.", "At a charge of −1, it has 6 O at 2.11 to 2.14 Å, where Sn had 6 O at 2.06 Å. At a charge of 0 the defect has the localised hole. 80% of its orbital is on one O. The O's 2 bonds to Sn, of 2.02 Å, lengthen by 0.11 Å, and its bond to In, of 2.14 Å, lengthens by 0.13 Å.", "At a charge of +1 it or the atoms near it can rearrange, but the best such structure that was found misses being stable by 0.43 eV where it comes nearest: it has 6 O at 2.01 to 2.33 Å, where Sn had 6 O at 2.06 Å, and lies 0.3 Å off the site, and one O atom has moved 1.1 Å off its site, and two O have formed a bond of 1.53 Å.", "At a charge of 0 the defect can capture an electron from the conduction-band bottom, which frees 2.00 eV. The atoms then move, by 2.6 amu^½ Å in mass-weighted distance, and give 1.02 eV to phonons, so the emission peaks at 0.98 eV. Of that relaxation, 0.32 eV is the correction for the cell's size, mostly for the ions' polarisation beyond it. The motion and its forces are only those within the cell. By the forces that set off that motion, the phonons' mean energy is 50 meV, and so the Huang–Rhys factor is 20. That makes the band 0.53 eV wide at half its height in the cold, and 0.62 eV at 300 K. The two states' parabolas cross 0.23 eV up, which is the classical barrier to capture without light. Any error in HSE06's gap passes into these energies. Stiff modes rule the phonons' mean energy, so the Huang–Rhys factor is a lower bound. In our tests of an earlier version of this method in GaN, emission peaks were 0.15 to 0.9 eV too low, or 4 to 26% of its gap.", "By this method a hole also traps itself in the perfect crystal, by 0.19 eV, so no more than the rest of its depth binds it to the defect.", "O₂ is taken as no richer than at 1000 K and 1 bar, and all else is at 0 K.", "HSE06 often makes so wide a gap too narrow, by a few tenths of an eV or, in the widest, by over 2 eV, so levels may lie further from one edge or both than is given, and one just inside the true gap may be missed. The edges' error also passes into the formation energies of charged states, and of those with a shallow or localised carrier.", "The chemical potentials rest on energies at 0 K in r²SCAN, by our DFT code, of the elements, the host and any competing phases, each relaxed within its symmetry and searched for lower magnetic states in small cells. Those phases were picked from lists of known and predicted crystals by earlier calculations and learned potentials' estimates, so one may have been missed. Unmeasured cells that seem to be only the host with a little of the guest weren't counted."], "on HSE06": ["Our DFT code then relaxed the perfect cell and four of the defect's structures in HSE06, on the same lattice. The perfect cell's atoms hardly moved. The valence-band top and the gap of 2.86 eV are HSE06's by our DFT code for the crystal's own cell, whose atoms were relaxed likewise, but on a k-mesh and with its symmetry kept. That widened the gap by 0.01 eV.", "At each structure's end our DFT code searched for a lower electronic state, with the net spin free. The atoms were held in that search, so it can miss a state that is lower only once they have moved. For the states that count it found none more than 0.03 eV lower.", "At a charge of +1 the defect was also relaxed from this hybrid's state at a charge of 0, with a further hole put on another O nearby, which gave the state that counts, whose gain on relaxing is from there. It takes the larger supercell's change at 0, whatever is said of its own charge.", "With r²SCAN, VASP also relaxed the states that are stable or nearly so in a larger supercell, of 144 atoms whose images lie 13.5 Å apart, and corrected them likewise. That changed their energies by +0.01 eV at 0 and +0.03 eV at −1. HSE06 wasn't run in that cell, and its energies at those charges are given the same changes. Any other charge takes the change of the nearest one that was repeated without a trapped carrier. Where its own hole is spread and not trapped, that state takes the change of the one without it.", "As the Fermi level rises through the gap, the defect's charge goes from +1 to 0, then −1. (+1/0) lies 0.22 eV above the valence-band top and 2.64 eV below the conduction-band bottom. (0/−1) lies 0.52 eV above the valence-band top and 2.34 eV below the conduction-band bottom.", "Counting from the valence-band top, the study from r²SCAN's energies, in HSE06's gap of 2.85 eV on r²SCAN's structure, has (0/−1) at 0.85 eV. That study's energy at a charge of 0 isn't plain r²SCAN's, whose self-interaction tends to spread a carrier. The trapped hole's energy is taken from its orbital, as calculated in the same structure without that carrier.", "At a charge of −1, it has 6 O at 2.14 Å, where Sn had 6 O at 2.06 Å. At a charge of 0, with one unpaired electron and 84% of the atoms' spin on one O, it has 6 O at 2.08 to 2.29 Å, where Sn had 6 O at 2.06 Å. At a charge of +1, with two unpaired electrons and 84% of the atoms' spin on two O, it has 6 O at 2.05 to 2.29 Å, where Sn had 6 O at 2.06 Å.", "The defect's own relaxation in HSE06 gained 0.83 eV at +1, 0.02 eV at 0 and 0.01 eV at −1. With self-interaction taken out, the study in r²SCAN traps a hole 0.85 eV from the valence-band top, at a charge of 0. Methods can differ by half an eV or more on such a carrier, even on one structure.", "At a charge of 0 the defect can capture an electron from the conduction-band bottom, which frees 2.34 eV. The atoms then move, by 3.0 amu^½ Å in mass-weighted distance, and give 1.31 eV to phonons, so the emission peaks at 1.03 eV. Of that relaxation, 0.32 eV is the correction for the cell's size, mostly for the ions' polarisation beyond it. The motion and its forces are only those within the cell. By the forces that set off that motion, the phonons' mean energy is 48 meV, and so the Huang–Rhys factor is 27. That makes the band 0.59 eV wide at half its height in the cold, and 0.69 eV at 300 K. The two states' parabolas cross 0.20 eV up, which is the classical barrier to capture without light. Any error in HSE06's gap passes into these energies. Stiff modes rule the phonons' mean energy, so the Huang–Rhys factor is a lower bound. This hybrid's light, as it's calculated here, wasn't checked against measurement.", "In the study in r²SCAN, the last hole at a charge of +1 is bound hardly more deeply, if at all, than one that traps itself in the perfect crystal, which gains 0.19 eV with its self-interaction avoided. So it may belong or pass to the host, and that charge may not be stable. HSE06 often makes so wide a gap too narrow, by a few tenths of an eV or, in the widest, by over 2 eV, so levels may lie further from one edge or both than is given, and one just inside the true gap may be missed.", "The search can miss holes that are trapped on separate anions, and the hybrid was given a further start for them only where its notes say so, on one choice of atoms. So a state with several holes may lie lower than any here, by some tenths of an eV or more, which would move or add levels on the valence band's side.", "A further hole began with its spin parallel to the others. "], "on DD-RSH-CAM": ["Our DFT code then relaxed the perfect cell and four of the defect's structures in DD-RSH-CAM, on the same lattice. The perfect cell's atoms moved by up to 0.01 Å, which gained 0.02 eV, and the defect's structures were given the same moves beforehand. The valence-band top and the gap of 4.14 eV are DD-RSH-CAM's by our DFT code for the crystal's own cell, whose atoms were relaxed likewise, but on a k-mesh and with its symmetry kept. That widened the gap by 0.02 eV. DD-RSH-CAM's share of exact exchange falls from 100% at short range to 24% at long range, which is the inverse of the crystal's electronic permittivity, and is half way between at 0.3 Å.", "At each structure's end our DFT code searched for a lower electronic state, with the net spin free. The atoms were held in that search, so it can miss a state that is lower only once they have moved. For the states that count it found none more than 0.03 eV lower.", "At a charge of +1 the defect was also relaxed from this hybrid's state at a charge of 0, with a further hole put on another O nearby, which gave the state that counts, whose gain on relaxing is from there. It takes the larger supercell's change at 0, whatever is said of its own charge.", "With r²SCAN, VASP also relaxed the states that are stable or nearly so in a larger supercell, of 144 atoms whose images lie 13.5 Å apart, and corrected them likewise. That changed their energies by +0.01 eV at 0 and +0.03 eV at −1. DD-RSH-CAM wasn't run in that cell, and its energies at those charges are given the same changes. Any other charge takes the change of the nearest one that was repeated without a trapped carrier. Where its own hole is spread and not trapped, that state takes the change of the one without it.", "As the Fermi level rises through the gap, the defect's charge goes from +1 to 0, then −1. (+1/0) lies 1.48 eV above the valence-band top and 2.66 eV below the conduction-band bottom. (0/−1) lies 1.78 eV above the valence-band top and 2.36 eV below the conduction-band bottom.", "Counting from the valence-band top, the study from r²SCAN's energies, in HSE06's gap of 2.9 eV, has (0/−1) at 0.85 eV. That puts (0/−1) 2.00 eV below HSE06's conduction-band bottom. That study's energy at a charge of 0 isn't plain r²SCAN's, whose self-interaction tends to spread a carrier. The trapped hole's energy is taken from its orbital, as calculated in the same structure without that carrier.", "At a charge of −1, it has 6 O at 2.15 Å, where Sn had 6 O at 2.06 Å. At a charge of 0, with one unpaired electron and 90% of the atoms' spin on one O, it has 6 O at 2.08 to 2.30 Å, where Sn had 6 O at 2.06 Å. At a charge of +1, with two unpaired electrons and 90% of the atoms' spin on two O, it has 6 O at 2.05 to 2.30 Å, where Sn had 6 O at 2.06 Å, and lies 0.3 Å off the site.", "The defect's own relaxation in DD-RSH-CAM gained 0.75 eV at +1, 0.04 eV at 0 and 0.01 eV at −1. With self-interaction taken out, the study in r²SCAN traps a hole 0.85 eV from the valence-band top, at a charge of 0. Methods can differ by half an eV or more on such a carrier, even on one structure.", "At a charge of 0 the defect can capture an electron from the conduction-band bottom, which frees 2.36 eV. The atoms then move, by 3.2 amu^½ Å in mass-weighted distance, and give 1.36 eV to phonons, so the emission peaks at 1.00 eV. Of that relaxation, 0.32 eV is the correction for the cell's size, mostly for the ions' polarisation beyond it. The motion and its forces are only those within the cell. By the forces that set off that motion, the phonons' mean energy is 48 meV, and so the Huang–Rhys factor is 29. That makes the band 0.60 eV wide at half its height in the cold, and 0.70 eV at 300 K. The two states' parabolas cross 0.18 eV up, which is the classical barrier to capture without light. Any error in DD-RSH-CAM's gap passes into these energies. Stiff modes rule the phonons' mean energy, so the Huang–Rhys factor is a lower bound. This hybrid's light, as it's calculated here, wasn't checked against measurement.", "In the study in r²SCAN, the last hole at a charge of +1 is bound hardly more deeply, if at all, than one that traps itself in the perfect crystal, which gains 0.19 eV with its self-interaction avoided. So it may belong or pass to the host, and that charge may not be stable. In our tests on oxides of Zn, Cd or main-group metals, DD-RSH-CAM's gap was usually wider than the measured one, in nine of them by 0.7 eV on average. So this gap may be too wide, and levels may lie nearer one edge or both than is given.", "The search can miss holes that are trapped on separate anions, and the hybrid was given a further start for them only where its notes say so, on one choice of atoms. So a state with several holes may lie lower than any here, by some tenths of an eV or more, which would move or add levels on the valence band's side.", "A further hole began with its spin parallel to the others. "]}, "run_times": ["HSE06 single point, with a search for lower states, in our DFT code, 2 runs (72 atoms): 205 to 282 s each on 8 vCPUs (AMD EPYC).", "HSE06 relaxation, with a search for lower states, in our DFT code, 2 runs (72 atoms): 135 to 2,249 s each on 8 vCPUs (AMD EPYC, Intel Xeon).", "HSE06 band edges of the host in our DFT code (6 atoms): 7 s on 16 vCPUs (AMD EPYC).", "HSE06 relaxation of the host's own cell in our DFT code (6 atoms): 16 s on 8 vCPUs (AMD EPYC).", "HSE06 band edges of the host in our DFT code (6 atoms): 15 s on 8 vCPUs (AMD EPYC).", "HSE06 relaxation, with a search for lower states, in our DFT code, 3 runs (72 atoms): 14 to 22 s each on one H200.", "DD-RSH-CAM single point, with a search for lower states, in our DFT code, 2 runs (72 atoms): 248 to 334 s each on 8 vCPUs (AMD EPYC).", "DD-RSH-CAM relaxation, with a search for lower states, in our DFT code, 2 runs (72 atoms): 217 to 3,113 s each on 8 vCPUs (AMD EPYC, Intel Xeon).", "DD-RSH-CAM band edges of the host in our DFT code (6 atoms): 11 s on 16 vCPUs (AMD EPYC).", "DD-RSH-CAM relaxation of the host's own cell in our DFT code (6 atoms): 16 s on 8 vCPUs (AMD EPYC).", "DD-RSH-CAM band edges of the host in our DFT code (6 atoms): 15 s on 8 vCPUs (AMD EPYC).", "DD-RSH-CAM relaxation, with a search for lower states, in our DFT code, 3 runs (72 atoms): 34 to 35 s each on one H200.", "HSE06 single point of a reference in our DFT code, 2 runs (1 to 2 atoms): 22 to 26 s each on 8 vCPUs (AMD EPYC).", "r²SCAN single point, with a search for lower states, in our DFT code, 3 runs (72 atoms): 32 to 38 s each on 8 vCPUs (AMD EPYC).", "r²SCAN single point of a reference in our DFT code, 2 runs (1 to 2 atoms): 3 to 4 s each on 8 vCPUs (AMD EPYC)."]}